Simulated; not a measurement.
{"formula": "In5Sn4Bi2", "space_group": "C2/m", "property": "optical response and colour of a metal", "method": {"name": "r²SCAN", "program": "dft", "known_error": "In our tests on 21 metals, its reflectance near 633 nm missed the measured one by 4 percentage points in the median, but by 19 to 28 in copper, TiN and AuAl₂, and in an earlier test by 38 in VN."}, "notes": ["The spectrum is that of independent particles, without local fields or spin–orbit coupling. The free electrons' damping isn't calculated, but taken as 0.1 eV. The transitions between bands are smeared by 0.1 eV, and their lifetimes, which would smooth peaks and dips, are left out.", "A reflectance is a flat surface's at normal incidence, and the colour is that of its mirror reflection in daylight. They and ε are means over polarisations. The film is free-standing and has that mean ε, and the sunlight is AM1.5G. The sphere is far smaller than the wavelength, and a value for a range is a mean over photon energy.", "The lowest plasmon is taken as the first energy at which ε₁ rises through zero with an ε₂ under 2, or under 5 if that zero is sharp. The strongest peak of energy loss can lie far higher. Over 8 eV ε₁ often grazes zero, so the plasmon can be many eV wide, and another zero could have counted. Its energy hasn't been tested against measurement.", "The remaining notes are on the crystal's structure and ground state.", "r²SCAN puts grey tin, the reference for Sn, about 0.1 eV per atom too far below white tin, the metal (against the real difference in Mehl et al., arXiv:2010.07168). So a metal's formation energy can be about 0.1 eV too high for each Sn atom, as our fit to measured intermetallics also finds, with a wide scatter. That changes its energy above the hull only where elemental Sn is a competing phase."], "structure": {"cell": {"a": 24.264, "b": 3.247, "c": 9.279, "beta": 121.33}, "sites": [["In", "2a", 0, 0, 0], ["In", "4i", 0.2616, 0, 0.1658], ["In", "4i", 0.3651, 0, 0.8787], ["Sn", "4i", 0.1896, 0, 0.4821], ["Sn", "4i", 0.4497, 0, 0.6458], ["Bi", "4i", 0.4077, 0, 0.2662]], "relaxed_in": "r²SCAN", "starting_structure": "a calculated one from the Alexandria database"}, "values": {"unscreened_plasma_energy_of_free_electrons_eV": 6.44, "least_unscreened_plasma_energy_over_polarisations_eV": 5.32, "polarisation_of_plasmon_and_onset": "in the direction in which the crystal conducts best", "lowest_plasmon_eV": 12.33, "interband_onset_eV": null, "reflectance_percent": {"450 nm": 85, "550 nm": 87, "633 nm": 87, "650 nm": 87}, "permittivity_at_633_nm": {"ε1": -38, "ε2": 19}, "interband_ε2": {"0.5 eV": 250, "0.75 eV": 129, "1 eV": 78, "1.25 eV": 58, "1.5 eV": 36, "2 eV": 18, "3 eV": 6.4, "5 eV": 2.1}, "plasmonic_quality_−ε1/ε2_at_633_nm": 2.0, "colour_CIELAB": {"L*": 95, "a*": 0, "b*": 1, "C*": 1}, "sunlight_absorbed_by_an_opaque_piece_percent": 13, "daylight_through_a_10_nm_film_percent": 15, "width_of_hyperbolic_range_eV": 0.0, "absorption_of_a_small_sphere_in_water_um2_per_um3": {"400 to 700 nm": 5.4, "700 to 1350 nm": 1.2}, "mean_interband_ε2_from_800_to_2500_nm": 96}, "ground_state": {"method": "r²SCAN", "program": "dft", "energy_above_hull_meV_per_atom": 122, "magnetic_order": "none"}, "notes_on_the_results": {"notes": ["The free electrons' plasma energy is 6.44 eV (7.5 along b, 6.4 at 12° from c and 5.3 at 19° from a). The plasmon is given for light polarised in the direction in which the crystal conducts best. With the transitions between bands, the lowest plasmon lies at 12.33 eV, where that polarisation's ε₁ rises through zero and ε₂, with the free electrons' part, is 0.24.", "For light polarised in the direction in which the crystal conducts best, the ε₂ of the transitions between bands is already over 1 at 0.3 eV, the lowest energy that is looked at, so no onset is given. A clear window, in which it stays under 1 just above the plasmon, is looked for only where the plasmon lies under 5 eV.", "At 633 nm, depending on the polarisation, the reflectance runs from 84 to 89%, a contrast of 5 points.", "The absorption of a small sphere of it in water has no strong, clear peak between 0.5 and 5 eV, but rises to 121 μm² per μm³ by 5 eV. The sphere's plasmon needs ε₁ near −3.5 and a small ε₂."]}, "run_times": {"this_property": ["r²SCAN single point with independent-particle optics (11 atoms, 225 k-points, 164 bands, k·p interpolation between the k-points): 66 s on 16 vCPUs (Intel Xeon)."]}}